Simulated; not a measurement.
{"formula": "MgPdTi6S12", "space_group": "C2/m", "property": "relaxed structure and formation energy", "method": {"name": "r²SCAN", "program": "dft", "known_error": "On compounds other than oxides and halides in our tests, it missed measured formation enthalpies by 0.06 eV per atom and volumes by 1.6% on average. Its competing phases and elements may have used any of our builds. Put on one zero, their energies agreed within 0.13 meV per atom in nine of ten, but about one magnetic run in fifty ended in another state."}, "notes": ["A learned potential took the relaxation's first steps, and DFT finished it. No distortion of lower symmetry was looked for, except any that an order of spins or orbitals brings, so the crystal may be unstable against one.", "The hull is built from a list of measured and predicted phases of these elements, in the same method. Most of those were relaxed by a learned potential and then loosely by DFT, which in a few left the potential's cell as it was.", "In our tests the cohesive energies of 22 transition metals missed by 0.4 eV per atom on average, and a compound carries its elements' errors in proportion.", "The states at the Fermi level are averaged over about 0.1 eV.", "A label such as Ti1 counts that element's sites, in the structure's order.", "Our list of phases has no other structure of this formula, so none was compared."], "structure": {"cell": {"a": 13.51, "b": 10.269, "c": 5.938, "beta": 115.98}, "sites": [["Mg", "2a", 0, 0, 0], ["Pd", "2d", 0, 0.5, 0.5], ["Ti", "4i", 0.26, 0, 0.2549], ["Ti", "8j", 0.2467, 0.3337, 0.2539], ["S", "4i", 0.135, 0, 0.4641], ["S", "4i", 0.3709, 0, 0.0285], ["S", "8j", 0.1294, 0.3294, 0.4623], ["S", "8j", 0.1352, 0.1649, 0.967]], "relaxed_in": "r²SCAN", "before_relaxation": {"source": "a guess, made by putting other elements into another crystal's structure, and relaxing or resizing it with learned potentials", "space_group": "C2/m", "cell": {"a": 13.467, "b": 10.291, "c": 5.935, "beta": 115.97}, "sites": [["Mg", "2a", 0, 0, 0], ["Pd", "2d", 0, 0.5, 0.5], ["Ti", "4i", 0.259, 0, 0.2557], ["Ti", "8j", 0.2473, 0.3339, 0.2515], ["S", "4i", 0.1348, 0, 0.4636], ["S", "4i", 0.3716, 0, 0.0287], ["S", "8j", 0.1296, 0.3298, 0.4634], ["S", "8j", 0.1343, 0.1649, 0.9666]]}}, "values": {"formation_energy_eV_per_atom": -1.49, "energy_above_hull_meV_per_atom": 5, "cohesive_energy_eV_per_atom": 4.96, "band_gap_eV": 0.0, "states_at_fermi_level_per_eV_per_atom": 0.47, "unenhanced_sommerfeld_coefficient_mJ_per_K2_per_mol_of_atoms": 1.11, "density_g_per_cm3": 3.6, "volume_Å3_per_atom": 18.51, "magnetic_order": "none", "dimensions_of_bonding": 3, "is_polar": false, "nearest_neighbours_Å": {"Ti–S": 2.4, "Mg–S": 2.55, "Pd–S": 2.55}, "neighbours": {"Mg": "6 S (2 at 2.55 and 4 at 2.56 Å) [MgS₆ octahedron, angles 83 to 97°]", "Pd": "6 S (4 at 2.55 and 2 at 2.57 Å) and 2 Ti at 2.91 Å [PdS₆ octahedron, angles 86 to 94°]", "Ti1": "6 S at 2.41 to 2.50 Å and 1 Pd at 2.91 Å [TiS₆ octahedron]", "Ti2": "6 S at 2.40 to 2.47 Å [TiS₆ octahedron]", "S1 and S4": "3 Ti at 2.43 to 2.50 Å and 1 Mg at 2.55 to 2.56 Å", "S2 and S3": "3 Ti at 2.40 to 2.44 Å and 1 Pd at 2.55 to 2.57 Å"}, "shortest_distances_of_other_pairs_Å": {"Mg–Ti": 3.16, "Ti–Ti": 3.36}, "lowest_mixture_of_other_formulas": [{"formula": "PdTi4S8", "space_group": "C2/m", "share_of_atoms": 0.65, "formation_energy_eV_per_atom": -1.411, "structure_is_by_analogy": true}, {"formula": "Ti2S3", "space_group": "Cc", "share_of_atoms": 0.25, "formation_energy_eV_per_atom": -1.641, "structure_is_by_analogy": true}, {"formula": "MgS", "space_group": "Fm-3m", "share_of_atoms": 0.1, "formation_energy_eV_per_atom": -1.677, "structure_is_from": "the Materials Project"}], "energy_above_that_mixture_meV_per_atom": 5}, "notes_on_the_results": {"notes": ["Through its 6 S, Mg shares faces with 2 Ti, and corners with 12 Ti. Through its 6 S, Pd shares faces with 2 Ti, and corners with 12 Ti. Through its 6 S, Ti1 shares faces with 1 Mg and 1 Pd, and edges with 6 Ti. Through its 6 S, Ti2 shares edges with 6 Ti, and corners with 3 Mg and 3 Pd.", "The formation energy is relative to hcp Mg, fcc Pd (ferromagnetic in r²SCAN, unlike the real metal; the moments lower that metal by about 10 meV per Pd atom), ω-Ti (lower in r²SCAN than its usual form) and orthorhombic S₈.", "The relaxed crystal is itself among the listed phases, one built by analogy with a form of AgMgTi₆S₁₂.", "No lower state came from starting with parallel or opposed spins."]}, "run_times": {"relaxation_and_ground_state": ["The learned potential PET-MAD, first guess at the structure, which DFT may not use (20 atoms): 13 s on 4 vCPUs (AMD EPYC).", "r²SCAN single point (20 atoms, 30 k-points, spin-polarised): 29 s on 4 vCPUs (AMD EPYC).", "r²SCAN single point, 11 runs: from 8 s (20 atoms, 96 k-points, light settings) to 41 s (40 atoms, 48 k-points, spin-polarised, light settings) on 16 vCPUs (AMD EPYC), summing to 4.1 min.", "r²SCAN relaxation (20 atoms, 120 k-points, 7 steps): 25 s on 16 vCPUs (AMD EPYC).", "r²SCAN single point with band energies (20 atoms, 147 k-points, bands at 198 k-points): 36 s on 16 vCPUs (AMD EPYC).", "Together these used 84 vCPU-minutes."]}}